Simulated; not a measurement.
{"material": "I4/mmm TiAl₃(001) on P4/nmm Ta₂Se(001)", "family": "joints between two conductors", "design": {"substrate": "Ta2Se", "film": "TiAl3", "fit": 1}, "method": "One abrupt interface between two stoichiometric slabs in vacuum, at 0 K, with the film strained to the substrate. Indices are on the axes of each space group's standard setting. Each crystal was relaxed beforehand in r²SCAN+rVV10 in VASP. The learned potential PET-MAD ranked its faces and endings, and with D3 chose the arrangement, and but for magnetic metals and some other magnets set the film's thinning and inner displacements and each slab's far face, which DFT holds as they are. r²SCAN+rVV10 in our DFT code (PAW, 480 eV, dipole correction) relaxed up to 6 Å on each side of the interface, and the same atoms of each slab alone, for up to three pairs of endings. The values are those of the pair with the highest work of separation less the cost of its two cuts, which is the potential's less what the bare slabs gain in DFT.", "check_against_measurements": {"summary": "The works were compared with published values for 30 pairs. The 6 pairs of solid elements, whose values rest on estimated surface energies, were 0.27 J/m² off (root mean square), but the 24 of a metal on a carbide, nitride or boride, mostly measured as liquid drops and then raised by 28% (the median by which the solid metals' calculated surface energies exceed their liquids' measured surface tensions), were 1.3 J/m² too high on average, and their differences hardly beat predicting none (1.15 against 1.26 J/m²). The work functions of 41 faces, nearly all of elements, were 0.31 eV off, and 0.11 eV too low on average. Works between other compounds, and the distance, are unchecked. About a fifth of the library was added after this comparison: most of its magnets, ordered alloys and semimetals, every crystal of over 24 atoms, and those with Pr, Nd or a noble gas.", "properties": {"work of separation": {"bar": "missed, with an error in a change of 1.18 J/m², against a bar of 0.45 and 1.44 for predicting no change", "least_change_taken_as_resolved": "1.45 J/m²"}, "contact potential": {"bar": "missed, with an error in a change of 0.41 eV, against a bar of 0.30 and 0.82 for predicting no change", "least_change_taken_as_resolved": "0.45 eV"}}}, "warnings": ["Nothing tests how far the two crystals would react in time, or whether this interface could be grown. Other faces, endings or oxygen contents can give very different values."], "substrate": {"formula": "Ta2Se", "space_group": "P4/nmm", "lattice_lengths_A": [3.366, 3.366, 9.98], "face": "(001)", "cells_in_the_ending": 1, "outer_planes_before_relaxing": "Se, Ta at 1.2 Å, Ta at 2.8 Å", "on_the_relaxed_bare_face": "each element's outermost atom lies at a depth of 0.0 Å for Se and 1.2 Å for Ta", "bare_work_function_eV": 3.76}, "film": {"formula": "TiAl3", "space_group": "I4/mmm", "lattice_lengths_A": [3.816, 3.816, 8.548], "face": "(001)", "cells_in_the_ending": 1, "outer_planes_before_relaxing": "TiAl, Al₂ at 2.1 Å", "on_the_relaxed_bare_face": "each element's outermost atom lies at a depth of 0.0 Å for Al and 0.1 Å for Ti", "note": "The lattice lengths are the unstrained crystal's, and the bare levels the strained film's.", "bare_work_function_eV": 4.4}, "fit": "4 cells of TiAl₃(001) on 5 of Ta₂Se(001), with [010] along [120], in 56.7 Å² and 108 atoms; the film is strained by −1.4% and −1.4% in the plane and +0.5% along its normal", "values": {"work_of_separation_J_per_m2": 1.21, "shortest_distance_across_A": 2.47, "contact_potential_eV": 0.65}, "standard_errors": {}, "definitions": {"work_of_separation_J_per_m2": "The energy to part the interface into two relaxed slabs, with the film still strained.", "shortest_distance_across_A": "The shortest distance between an atom of the substrate and one of the film.", "contact_potential_eV": "The film's work function less the substrate's, on the bare faces that join."}, "search": ["the learned potential PET-MAD, with D3's dispersion, relaxed 32 placings of 2 pairs of endings, and has a work of separation of 1.47 J/m² for this one", "Ta₂Se ends, before relaxing and in one cell of its face, in Se, Ta at 1.2 Å, Ta at 2.8 Å", "TiAl₃ ends, before relaxing and in one cell of its face, in TiAl, Al₂ at 2.1 Å"], "other_endings": ["in the same DFT with TiAl₃ ending in Al₂, TiAl at 2.1 Å, which ranks 0.70 J/m² behind: contact potential +0.44 eV and work of separation 0.59 J/m², with a bare work function of 4.20 eV for TiAl₃ and Al–Se nearest across (its joined cell's furthest atom, of Al, moved 0.22 Å)"], "bonding": "shortest distance across 2.47 Å (Ti–Se, the film's atom first); contacts within 1.17 times their covalent radii and 0.7 Å of both atoms' shortest: Ti–Se 15.9 per nm² at 2.47–3.26 Å, Al–Se 7.1 per nm² at 2.69–2.76 Å, Ti–Ta 1.8 per nm² at 3.30 Å", "structure": {"cell_A": [[3.366, 6.733, 0.0], [-6.733, 3.366, 0.0], [0.0, 0.0, 43.2]], "symbols": "Se Ta Ta Ta Ta Se Se Ta Ta Ta Ta Se Se Ta Ta Ta Ta Se Se Ta Ta Ta Ta Se Se Ta Ta Ta Ta Se Se Ta Ta Ta Ta Se Se Ta Ta Ta Ta Se Se Ta Ta Ta Ta Se Se Ta Ta Ta Ta Se Se Ta Ta Ta Ta Se Al Al Ti Al Al Al Ti Al Al Al Ti Al Al Al Ti Al Al Al Ti Al Al Al Ti Al Al Al Ti Al Al Al Ti Al Al Al Ti Al Al Al Ti Al Al Al Ti Al Al Al Ti Al", "substrate_atoms": 60, "positions_from_the_learned_potential_A": [[-3.37, 5.05, 6.6], [-1.69, 3.36, 7.81], [-3.37, 5.05, 9.41], [-1.68, 3.37, 10.93], [-3.37, 5.05, 12.56], [-1.68, 3.37, 13.77], [-3.37, 5.05, 16.55], [-1.68, 3.37, 17.76], [-3.37, 5.05, 19.39], [-1.68, 3.37, 20.91], [-3.37, 5.03, 22.52], [-1.73, 3.37, 23.77], [-3.37, 8.42, 6.6], [-1.69, 6.73, 7.81], [-3.37, 8.42, 9.41], [-1.68, 6.73, 10.93], [-3.37, 8.42, 12.56], [-1.68, 6.73, 13.77], [-3.37, 8.42, 16.55], [-1.68, 6.73, 17.76], [-3.37, 8.42, 19.39], [-1.69, 6.72, 20.9], [-3.35, 8.42, 22.53], [-1.66, 6.76, 23.74], [-0.0, 1.69, 6.6], [-5.05, 3.36, 7.81], [0.0, 1.68, 9.41], [-5.05, 3.37, 10.93], [-0.0, 1.68, 12.56], [-5.05, 3.37, 13.77], [-0.0, 1.68, 16.55], [-5.05, 3.37, 17.76], [-0.0, 1.68, 19.39], [-5.06, 3.37, 20.91], [-0.03, 1.69, 22.53], [-5.03, 3.34, 23.79], [-0.0, 5.05, 6.6], [1.68, 3.36, 7.81], [0.0, 5.05, 9.41], [1.68, 3.37, 10.93], [0.0, 5.05, 12.56], [1.68, 3.37, 13.77], [0.0, 5.05, 16.55], [1.68, 3.37, 17.76], [0.0, 5.05, 19.39], [1.68, 3.37, 20.89], [0.01, 5.07, 22.55], [-5.05, 6.71, 23.65], [-3.37, 1.69, 6.6], [1.68, 6.73, 7.81], [-3.37, 1.68, 9.41], [1.68, 6.73, 10.93], [0.0, 8.42, 12.56], [1.68, 6.73, 13.77], [0.0, 8.42, 16.55], [1.68, 6.73, 17.76], [0.0, 8.42, 19.39], [1.69, 6.73, 20.9], [-3.37, 1.69, 22.56], [1.68, 6.78, 23.74], [-0.03, 4.39, 36.6], [0.82, 1.87, 36.6], [1.66, 3.55, 34.53], [-0.87, 2.71, 34.48], [0.82, 1.87, 32.38], [-0.02, 4.39, 32.38], [-0.87, 2.7, 30.23], [1.66, 3.55, 30.28], [-0.03, 4.39, 28.15], [0.83, 1.86, 28.16], [-3.39, 1.93, 25.87], [-0.8, 2.65, 26.19], [-1.71, 1.03, 36.6], [2.5, 5.23, 36.6], [-0.02, 0.18, 34.53], [0.82, 6.07, 34.48], [2.5, 5.23, 32.38], [-1.7, 1.02, 32.38], [0.82, 6.08, 30.23], [-0.02, 0.18, 30.27], [-1.71, 1.02, 28.12], [2.5, 5.24, 28.15], [-1.69, 5.16, 25.82], [0.78, 6.07, 26.19], [-3.39, 6.08, 36.6], [-2.55, 3.55, 36.6], [-1.71, 5.23, 34.53], [-4.23, 4.39, 34.48], [-2.55, 3.55, 32.38], [-3.39, 6.07, 32.38], [-4.23, 4.39, 30.23], [-1.71, 5.23, 30.27], [-3.38, 6.07, 28.15], [-2.55, 3.54, 28.1], [-0.02, 0.12, 25.82], [-4.24, 4.46, 26.16], [-5.08, 2.71, 36.6], [-0.87, 6.92, 36.6], [-3.39, 1.87, 34.53], [-2.55, 7.76, 34.48], [-0.86, 6.92, 32.38], [-5.07, 2.71, 32.38], [-2.54, 7.76, 30.23], [-3.39, 1.87, 30.26], [-5.07, 2.71, 28.1], [-0.87, 6.92, 28.12], [1.65, 3.59, 26.1], [-2.57, 7.72, 26.17]], "relaxed_positions_A": [[-3.37, 5.05, 6.6], [-1.69, 3.36, 7.81], [-3.37, 5.05, 9.41], [-1.68, 3.37, 10.93], [-3.37, 5.05, 12.56], [-1.68, 3.37, 13.77], [-3.37, 5.05, 16.55], [-1.68, 3.37, 17.76], [-3.37, 5.05, 19.39], [-1.68, 3.37, 20.93], [-3.36, 5.03, 22.57], [-1.72, 3.34, 23.83], [-3.37, 8.42, 6.6], [-1.69, 6.73, 7.81], [-3.37, 8.42, 9.41], [-1.68, 6.73, 10.93], [-3.37, 8.42, 12.56], [-1.68, 6.73, 13.77], [-3.37, 8.42, 16.55], [-1.68, 6.73, 17.76], [-3.37, 8.42, 19.39], [-1.69, 6.73, 20.93], [-3.35, 8.42, 22.58], [-1.66, 6.78, 23.8], [-0.0, 1.69, 6.6], [-5.05, 3.36, 7.81], [0.0, 1.68, 9.41], [-5.05, 3.37, 10.93], [0.0, 1.68, 12.56], [-5.05, 3.37, 13.77], [0.0, 1.68, 16.55], [-5.05, 3.37, 17.76], [0.0, 1.68, 19.39], [-5.06, 3.37, 20.94], [-0.02, 1.68, 22.57], [-5.01, 3.35, 23.83], [-0.0, 5.05, 6.6], [1.68, 3.36, 7.81], [0.0, 5.05, 9.41], [1.68, 3.37, 10.93], [0.0, 5.05, 12.56], [1.68, 3.37, 13.77], [0.0, 5.05, 16.55], [1.68, 3.37, 17.76], [0.0, 5.05, 19.39], [1.68, 3.37, 20.91], [0.0, 5.07, 22.59], [-5.05, 6.72, 23.67], [-3.37, 1.69, 6.6], [1.68, 6.73, 7.81], [-3.37, 1.68, 9.41], [1.68, 6.73, 10.93], [0.0, 8.42, 12.56], [1.68, 6.73, 13.77], [0.0, 8.42, 16.55], [1.68, 6.73, 17.76], [0.0, 8.42, 19.39], [1.69, 6.73, 20.93], [-3.36, 1.69, 22.6], [1.66, 6.78, 23.8], [-0.02, 4.38, 36.68], [0.82, 1.85, 36.68], [1.66, 3.53, 34.62], [-0.86, 2.69, 34.57], [0.82, 1.85, 32.46], [-0.02, 4.37, 32.46], [-0.86, 2.69, 30.3], [1.67, 3.54, 30.37], [-0.03, 4.37, 28.22], [0.83, 1.84, 28.22], [-3.38, 1.9, 25.89], [-0.8, 2.63, 26.26], [-1.71, 1.01, 36.68], [2.5, 5.22, 36.68], [-0.02, 0.16, 34.62], [0.82, 6.06, 34.57], [2.51, 5.22, 32.46], [-1.7, 1.01, 32.46], [0.82, 6.06, 30.3], [-0.02, 0.16, 30.34], [-1.7, 1.01, 28.19], [2.51, 5.22, 28.21], [-1.69, 5.16, 25.86], [0.79, 6.04, 26.26], [-3.39, 6.06, 36.68], [-2.55, 3.53, 36.68], [-1.7, 5.21, 34.62], [-4.23, 4.37, 34.57], [-2.54, 3.53, 32.46], [-3.38, 6.06, 32.46], [-4.23, 4.37, 30.3], [-1.7, 5.21, 30.34], [-3.38, 6.06, 28.21], [-2.55, 3.53, 28.17], [-0.02, 0.12, 25.86], [-4.22, 4.44, 26.22], [-5.07, 2.69, 36.68], [-0.86, 6.9, 36.68], [-3.39, 1.85, 34.62], [-2.55, 7.74, 34.57], [-0.86, 6.9, 32.46], [-5.07, 2.69, 32.46], [-2.54, 7.74, 30.3], [-3.38, 1.85, 30.33], [-5.07, 2.69, 28.17], [-0.86, 6.9, 28.19], [1.65, 3.56, 26.13], [-2.57, 7.72, 26.23]], "largest_force_eV_per_A": 0.02}, "run_times": ["structure search with the learned potential PET-MAD and D3 (108 atoms): 115 s on 16 vCPUs (AMD EPYC).", "r²SCAN+rVV10 relaxation of a slab in our DFT code, 5 runs (48 to 108 atoms): 20 to 153 s each on 16 vCPUs (AMD EPYC, Intel Xeon).", "r²SCAN+rVV10 single point of a slab in our DFT code, 5 runs (48 to 108 atoms): 15 to 341 s each on 16 vCPUs (AMD EPYC)."]}